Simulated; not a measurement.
{"material": "amorphous H₃₅C₂₇B₂₀N₁₈ at 2.820 g/cm³", "nominal_atomic_percent": {"B": 20.0, "C": 27.0, "H": 35.0, "N": 18.0}, "how_its_cells_were_made": "Learned potentials (NEPs) cooled 6 melts of about 133 atoms (starting temperature 4000 K) at 8.8 to 560 K/ps, at the stated density. Of several coolings of each, the amorphous one of lowest energy was annealed by the learned potential PET-MAD. The amorphous ones were 6 from NEP89. VASP, in r²SCAN+rVV10 without spin, then relaxed each glass's atoms at 0 K. Springs hindered gas molecules from forming while it was hot. The density is an input. So fast a quench leaves far more dangling bonds than a real film has, and the composition may really crystallise or unmix.", "cell": "Number 2 of 6. One cell's values scatter about the glass's.", "atoms_in_the_cell": {"B": 26, "C": 36, "H": 46, "N": 24}, "structure": {"method": "A learned potential's quench, last relaxed in r²SCAN+rVV10 by our DFT code.", "cubic_cell_side_angstrom": 8.642, "positions_angstrom": {"B": [[4.83, 3.01, 1.51], [1.33, 2.98, 0.07], [5.09, 4.42, 2.74], [5.17, 4.3, 5.59], [0.79, 0.79, 1.2], [2.39, 1.22, 4.73], [5.12, 6.62, 6.62], [2.85, 1.9, 6.99], [4.89, 2.78, 7.47], [0.67, 4.34, 6.83], [7.4, 5.97, 5.62], [1.4, 6.31, 8.54], [7.93, 3.98, 2.7], [5.6, 7.36, 0.27], [2.62, 2.09, 2.16], [7.24, 8.23, 7.09], [0.01, 7.65, 4.88], [4.44, 0.46, 1.69], [0.58, 7.66, 0.1], [7.98, 3.43, 0.22], [7.54, 1.35, 4.83], [8.41, 5.7, 3.11], [2.38, 6.24, 7.0], [2.65, 7.79, 1.13], [3.88, 5.82, 0.21], [4.07, 7.25, 3.27]], "C": [[5.83, 8.48, 5.25], [0.57, 1.08, 3.21], [3.7, 7.48, 4.74], [8.62, 3.03, 1.62], [7.11, 1.22, 2.44], [0.3, 2.07, 6.52], [2.39, 4.02, 8.33], [8.47, 1.67, 2.13], [1.51, 7.57, 5.07], [8.03, 8.63, 8.4], [1.58, 5.11, 7.71], [3.31, 3.41, 7.28], [6.07, 8.01, 3.1], [8.31, 0.21, 3.99], [1.89, 4.59, 2.94], [5.89, 5.63, 2.19], [4.64, 7.85, 5.82], [0.55, 4.4, 3.59], [5.55, 0.47, 3.95], [7.38, 8.46, 2.8], [3.98, 4.48, 6.67], [7.87, 5.01, 0.61], [2.92, 8.44, 8.35], [3.07, 6.08, 4.74], [7.34, 5.29, 1.99], [2.66, 5.85, 3.35], [3.94, 5.8, 7.29], [5.48, 6.83, 2.96], [1.86, 1.73, 0.73], [5.3, 5.98, 0.83], [3.71, 3.19, 3.95], [0.73, 3.4, 4.65], [1.84, 7.73, 7.68], [6.77, 2.55, 8.6], [1.87, 6.29, 5.5], [2.9, 3.51, 2.75]], "H": [[4.32, 2.13, 5.39], [7.32, 8.6, 0.56], [7.75, 5.8, 8.53], [1.6, 4.77, 1.91], [3.86, 8.2, 7.92], [0.08, 6.89, 6.88], [4.55, 0.82, 3.84], [2.39, 5.8, 1.59], [8.4, 1.22, 6.85], [6.81, 6.47, 7.79], [4.14, 8.57, 6.43], [5.92, 5.46, 0.12], [3.7, 1.54, 0.11], [3.72, 5.34, 5.1], [0.57, 6.36, 2.55], [5.86, 3.28, 2.24], [6.35, 1.4, 1.74], [4.92, 1.57, 7.61], [6.61, 2.84, 6.07], [7.68, 3.99, 5.75], [3.64, 1.19, 6.53], [3.54, 5.83, 2.69], [1.1, 5.6, 5.22], [5.66, 4.19, 0.11], [2.34, 4.2, 5.49], [8.37, 1.02, 8.4], [5.53, 0.7, 0.01], [3.03, 4.31, 0.51], [6.8, 1.63, 0.46], [2.82, 0.11, 2.84], [6.49, 7.69, 5.03], [0.84, 7.54, 2.19], [1.34, 8.08, 6.83], [7.19, 3.6, 3.54], [7.31, 4.66, 7.15], [7.84, 7.81, 2.07], [5.59, 6.07, 4.67], [1.99, 6.66, 3.12], [6.86, 2.25, 7.59], [1.0, 3.33, 1.77], [1.54, 0.58, 6.49], [6.06, 1.31, 6.55], [5.99, 2.5, 3.76], [1.38, 2.73, 4.14], [7.08, 6.81, 3.91], [0.28, 5.18, 0.75]], "N": [[6.67, 0.66, 6.07], [1.63, 1.52, 6.16], [1.46, 3.84, 5.73], [5.88, 5.71, 5.58], [1.85, 1.34, 3.34], [1.22, 8.1, 1.43], [4.79, 3.99, 4.11], [8.03, 7.28, 6.26], [3.93, 4.11, 1.92], [3.49, 8.18, 2.31], [0.34, 3.06, 7.6], [6.17, 7.24, 7.6], [3.56, 2.15, 4.72], [2.54, 8.33, 4.84], [6.47, 1.6, 3.75], [5.68, 3.13, 6.26], [2.64, 6.36, 0.81], [5.49, 3.2, 0.15], [7.91, 6.41, 4.29], [5.34, 8.64, 0.72], [2.8, 1.23, 8.38], [7.92, 4.8, 6.35], [4.13, 1.77, 1.9], [8.31, 2.54, 5.31]]}}, "density": {"method": "It's an input.", "g_per_cm3": 2.82}, "pressure": {"method": "The static pressure at that density, in r²SCAN+rVV10 by our DFT code.", "known_error": "It was within 1.5 GPa of VASP's in 19 films. It depends on the quench, and isn't a prediction of a deposited film's stress.", "caution": "Some of these results are doubtful; see the notes after them.", "gpa": 46.8, "notes_on_the_results": {"caution": ["At this density the quenched network is strongly compressed, so the values below aren't those of a film that is free of stress."]}}, "thermal_conductivity": {"method": "Calculated by the harmonic theory of Allen and Feldman, in r²SCAN+rVV10 without spin, by our plane-wave PAW DFT code. That relaxed the cell's atoms again at its volume, to 0.003 eV/Å, and found its force constants by perturbation theory, at 500 eV and the k-point (¼, ¼, ¼). They were interpolated to 4×4×4 wavevectors. The long-ranged forces of the Born charges are left out in this cell, where the filled and empty levels at that k-point, which may be a defect's, lie within 0.5 eV, and the levels there are smeared by 0.05 eV. A mode's diffusivity sums its couplings to the others by the heat flux, and we gave that sum's delta function a Gaussian's standard deviation of 2.7 meV, which is four spacings of the lower half of the modes. The modes have Bose–Einstein statistics, and the structure is frozen at every temperature. Anharmonicity, the long free paths of sound waves, any electrons' heat and a film's interfaces are left out.", "known_error": "It failed its check, and can read far too low. For 17 films of silicon nitride, silicon and carbon at room temperature, it gave a median 0.7 of the measured value, and 0.4 to 1.0 for eight in ten. It told them apart no better than one constant does. Hydrogenated silicon came out at a third of the measured value, and a bulk diamond-like carbon at under a tenth. Three carbon films read 0.8 to 1.5 at room temperature, and 0.4 to 0.9 at 100 K.", "cautions": ["Some of these results are doubtful; see the notes after them."], "at_300_k_w_per_m_k": 1.75, "along_x_y_and_z_at_300_k_w_per_m_k": [1.73, 1.79, 1.72], "by_temperature_w_per_m_k": {"100 K": 0.458, "150 K": 0.836, "200 K": 1.19, "250 K": 1.49, "300 K": 1.75, "400 K": 2.13, "500 K": 2.39, "600 K": 2.57}, "notes_on_the_results": {"cautions": ["In this cell, halving or doubling the Gaussian changes the value at 300 K by 12%.", "In this cell, halving or doubling the Gaussian changes the value at 100 K by 35%."]}}, "run_times": ["r²SCAN+rVV10 relaxation, perturbation theory and Allen–Feldman sums in our DFT code (132 atoms): 367 s on 16 vCPUs (AMD EPYC)."]}